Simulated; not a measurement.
{"formula": "RbSrBiCl6", "space_group": "P-31c", "property": "effective masses", "method": {"name": "r²SCAN+rVV10 without spin–orbit coupling or phonons, as the bare bands' conductivity masses, averaged over each edge's carriers at 300 K", "program": "The DFT code and BoltzTraP2 26.3.1"}, "notes": ["A carrier's mass is the harmonic mean over directions.", "The distance to the next band is the least at one k-point, among the states within 0.1 eV of the edge.", "A density-of-states mass gives the effective density of states at 300 K, and can lie under the conductivity mass where a band isn't parabolic.", "Spin–orbit coupling on its heavy atoms can change the masses markedly.", "The remaining notes are on the crystal's structure and ground state.", "Without spin–orbit coupling, the gap in r²SCAN+rVV10 of a compound of Pb, Bi or Po can be far wider than the real one, as it is in PbTe and Bi₂Te₃.", "With spin–orbit coupling a gap in r²SCAN+rVV10 is usually too narrow, so it needn't be nearer the real one than the gap without."], "caution": "Some of these results are doubtful; see the notes after them.", "structure": {"cell": {"a": 7.381, "c": 13.163}, "sites": [["Rb", "2b", 0, 0, 0], ["Sr", "2c", "1/3", "2/3", 0.25], ["Bi", "2d", "2/3", "1/3", 0.25], ["Cl", "12i", 0.0171, 0.3795, 0.632]], "relaxed_in": "r²SCAN+rVV10", "starting_structure": "a calculated one from the Alexandria database"}, "values": {"electron_mass_mₑ": 6.0, "electron_masses_by_direction_mₑ": {"in the ab plane": 4.7, "along c": 13}, "electron_density_of_states_mass_mₑ": 4.8, "effective_density_of_conduction_states_at_300_K_per_cm3": 2.7e+20, "conduction_bottom_at": "Γ", "distance_to_the_next_conduction_band_eV": 0.0, "hole_mass_mₑ": 25, "hole_masses_by_direction_mₑ": {"in the ab plane": 24, "along c": 30}, "hole_density_of_states_mass_mₑ": 18, "effective_density_of_valence_states_at_300_K_per_cm3": 1.9e+21, "valence_top_at": "M", "distance_to_the_next_valence_band_eV": 0.0}, "ground_state": {"method": "r²SCAN+rVV10", "program": "dft", "energy_above_hull_meV_per_atom": 54, "magnetic_order": "none"}, "notes_on_the_results": {"notes": ["With spin–orbit coupling the conduction bottom is at H, so the electrons' masses may differ from these.", "The interpolation failed our checks on a uniform k-mesh of 144 points, so these masses are from one of 320, with any finer points near the band edges."], "on_the_method": {"known_error": "We have no test on bands as narrow as its electrons' and holes', whose masses depend strongly on the functional, and whose real carriers often hop as small polarons."}}, "run_times": {"this_property": ["r²SCAN+rVV10 single point with band energies, 10 runs (18 atoms, 18 k-points): from 9 s (bands at 12 k-points) to 59 s (bands at 320 k-points) on 16 vCPUs, summing to 5.3 min.", "BoltzTraP2, band interpolation and Boltzmann transport, 2 runs (18 atoms, 8 bands): 3 s (58 irreducible k-points) and 4 s (240 irreducible k-points) on 4 vCPUs (Intel Xeon).", "Together these used 86 vCPU-minutes."]}}